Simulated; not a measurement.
{"formula": "Sb3AsS6", "space_group": "Pmc2_1", "property": "a calculation that gave no result", "of": {"calculation": "band gap's change with temperature"}, "method": {"name": "the non-adiabatic theory of Allen, Heine and Cardona, with r²SCAN's electrons and harmonic phonons from displaced atoms in a supercell", "program": "VASP 6.6.1, and our DFT code for the ground state and the response to a field"}, "notes": ["The remaining notes are on the crystal's structure and ground state.", "Without spin–orbit coupling, a narrow gap in r²SCAN+rVV10 of a compound of Sb, Te, Hg or Tl can be too wide as well as too narrow."], "structure": {"cell": {"a": 3.766, "b": 11.061, "c": 11.528}, "sites": [["Sb", "2a", 0, 0.0827, 0], ["Sb", "2a", 0, 0.2861, 0.3198], ["Sb", "2b", 0.5, 0.2232, 0.6129], ["As", "2b", 0.5, 0.4296, 0.9162], ["S", "2a", 0, 0.0628, 0.6706], ["S", "2a", 0, 0.3148, 0.8452], ["S", "2a", 0, 0.3834, 0.512], ["S", "2b", 0.5, 0.1324, 0.4167], ["S", "2b", 0.5, 0.1965, 0.0947], ["S", "2b", 0.5, 0.4495, 0.257]], "relaxed_in": "r²SCAN+rVV10", "starting_structure": "a calculated one from the Materials Project"}, "ground_state": {"method": "r²SCAN+rVV10", "program": "our DFT code", "energy_above_hull_meV_per_atom": 20, "magnetic_order": "none"}, "notes_on_the_results": {"notes": ["In r²SCAN a phonon branch is imaginary or nearly so between the wave vectors that were calculated. Either the crystal is close to a distortion or the interpolation fails, and harmonic averages can't be trusted. In a first supercell, of 60 atoms, a phonon branch came out imaginary or nearly so between the calculated wave vectors, so the run was repeated in one of 160 atoms, whose result this is. In the first supercell the gap's shifts at a fixed lattice, at 0 and 300 K, were −115 and −235 meV, with a slope of −0.557 meV/K, and may be far off.", "The vibrations are calculated without rVV10, in the cell that was relaxed with it, so this may come from the calculation and not from the crystal."]}, "run_times": {"this_calculation": ["Our DFT code, r²SCAN single point (20 atoms, 48 k-points): 20 s on 4 vCPUs (AMD EPYC).", "Our DFT code, r²SCAN DFPT permittivity and Born charges with their ground state (20 atoms, 48 k-points, further k-points of its own for the field's response): 6 s on one H100 GPU.", "The learned potential PET-OMAD, relaxation, and quasi-harmonic phonons in supercells (20-atom unit cell): 3.5 min on 4 vCPUs (AMD EPYC).", "Our DFT code, r²SCAN+rVV10 single point, 4 runs (20 atoms, 90 k-points): 7 to 12 s each on 16 vCPUs (AMD EPYC), summing to 42 s.", "Our DFT code, r²SCAN+rVV10 single point with band energies, 4 runs (20 atoms, 20 k-points, bands at 27 k-points): 10 to 14 s each on 16 vCPUs (AMD EPYC), summing to 47 s."]}}